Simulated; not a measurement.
{"formula": "Rb2O2", "space_group": "Immm", "property": "refractive index and optical absorption", "method": {"name": "r²SCAN by independent particles, moved to HSE06's gap, without excitons, local fields, phonons or spin–orbit coupling", "program": "dft", "known_error": "In our tests on 54 crystals with direct gaps over 1.2 eV, it missed the refractive index measured below the gap by 3% on average, while Abbe numbers were about a quarter too high, and absorption near the edge was often only half the measured."}, "notes": ["Local fields, which are strong in a molecule or a molecular ion, would lower the index most along its bonds, and can halve the birefringence.", "The onsets share the error of HSE06's gap. In our tests on 150 semiconductors to which it gave 1 to 4 eV, HSE06 missed the measured gap by 0.3 eV on average, and was up to about 1 eV too narrow in ionic ones.", "Coordinates of k are in the reciprocal axes of the conventional cell.", "The remaining notes are on the crystal's structure and ground state.", "The gap in r²SCAN is typically 20 to 30% too narrow, by our tests."], "values": {"refractive_index_at_long_wavelengths": 1.61, "electronic_permittivity": 2.58, "refractive_index_at_589_nm": 1.63, "refractive_index_at_589_nm_by_polarisation": {"along a": 1.61, "along b": 1.71, "along c": 1.58}, "birefringence_at_long_wavelengths": 0.118, "birefringence_at_589_nm": 0.128, "abbe_number": 32, "onset_of_direct_absorption_at_1_per_μm_eV": 3.85, "onset_above_band_gap_eV": 0.45, "onset_of_direct_absorption_at_10_per_μm_eV": 4.91, "direct_absorption_at_589_nm_per_μm": 0, "efficiency_of_an_ideal_solar_cell_0.5_μm_thick_by_direct_absorption_percent": 0.6}, "structure": {"cell": {"a": 4.178, "b": 5.993, "c": 7.061}, "sites": [["Rb", "4i", 0, 0, 0.2561], ["O", "4g", 0, 0.3744, 0]], "relaxed_in": "r²SCAN", "starting_structure": "a calculated one from the Materials Project"}, "ground_state": {"method": "r²SCAN", "program": "dft", "energy_above_hull_meV_per_atom": 0, "magnetic_order": "none"}, "notes_on_the_results": {"notes": ["Every transition is moved up by 1.13 eV, which makes the least direct gap 3.47 eV, as in HSE06. The band gap in HSE06 is 3.39 eV, and without phonons nothing is absorbed between the two.", "The transition across r²SCAN's least direct gap, at a point near k = (0, 0.18, 0), is weak: its Kane energy 2|p|²/m is 0.07 eV, as a mean over polarisations (0.00 along a, 0.00 along b and 0.21 along c). No transition at that point up to 3.0 eV higher has a mean Kane energy of 1 eV.", "Direct absorption that is under 1 per μm, but can still matter in a thick piece, begins at the least direct gap of 3.47 eV.", "Some polarisation reaches 1 per μm at 3.52 eV, and at 4.09 eV all of them do, a spread of 0.57 eV. By axis, it is first reached at 3.85 eV along a, 4.09 eV along b and 3.52 eV along c.", "Up to 10 eV, the mean ε₂, smoothed, has peaks of 0.99 at 5.2 eV, 0.40 at 6.1 eV, 1.7 at 8.3 eV and 2.1 at 9.3 eV."]}, "run_times": {"this_property": ["HSE06 single point with band energies (4 atoms, 144 k-points, bands at 2 k-points): 9 s on 16 vCPUs (AMD EPYC).", "r²SCAN single point with independent-particle optics, 2 runs (4 atoms, 180 k-points): 2 s (1 k-point for the optics, 8 empty bands) and 11 s (18 empty bands) on 4 vCPUs (AMD EPYC).", "Together these used 3.3 vCPU-minutes."]}}